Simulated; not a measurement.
{"series": "on several surfaces: first AlMe₃ monomer binds at X–H and loses Me as CH₄; then NH₃ replaces the grafted group's Me with NH₂, releasing CH₄ (twice); and in this step the grafted group loses NH₂ as NH₃ to another X–H", "what_changes": "the surface", "about": "These values are gathered from the members' own records, and the series may have further members that aren't given here. A pair of members is compared in the methods that have both. The methods disagree on it if two put it in opposite orders, each by more than any stated margin, and it's otherwise too close to tell if one is within that margin. Signs are counted likewise. A percentage is null where the mean size is within the margin. Agreement between methods doesn't show that they're right.", "quantities": [{"quantity": "the largest rise on the whole way from the reactants to the products, any desorption included, in eV", "methods_and_checks": ["Plane-wave PAW DFT on slabs in VASP 6.6.1, with no zero-point terms. A learned potential proposed the structures, r²SCAN+rVV10 converged them, and any other method is a single point on those. This sort of step hasn't been checked against measurements. Where 17 of our saddles' energies from the gas were set against experiments, mostly for small molecules on silicon and metals, r²SCAN+rVV10 was off by 0.38 eV on average (70% of their mean size), and too low in 16. On the same structures the error was 0.30 eV (55%) in rev-vdW-DF2, 0.28 eV (51%) in RPBE. These checks, and any counts of repeated searches, are from calculations in our DFT code, another code. On our DFT code's structures for 81 cases, VASP's barriers and energies differed from that code's by a mean 0.016 eV in r²SCAN+rVV10 (1.4% of their mean size), by 0.009 eV or less in HSE06-D3(BJ) and RPBE (under 1%), and by 0.031 eV in rev-vdW-DF2 (3%). In the 38 quickest of 64 cases that were repeated whole, r²SCAN+rVV10's values differed by a median 0.013 eV (1%). But three of those searches ended with another path or site, and had values up to fourfold, or 1.5 eV, apart. RPBE has no dispersion term, so can put a state that dispersion binds, as it does a large adsorbed molecule, far too high. The methods' agreement is therefore also counted without it."], "members": [{"member": "AlN(10-10), with one NH₂ on each top Al and one H on each top N", "note": "Its own record lists a doubt. Its step draws two distant sites together, and its energies may be far lower at a closer pair. Its largest rise ends at a product far above its lowest.", "r²SCAN+rVV10": 2.69, "HSE06-D3(BJ)": 2.68, "rev-vdW-DF2": 2.47, "RPBE": 1.73}, {"member": "β-Si₃N₄(0001) with 6.0 NH₂ and 6.0 NH per nm²", "note": "Its own record lists a doubt. Its largest rise ends at a product far above its lowest.", "r²SCAN+rVV10": 1.32, "HSE06-D3(BJ)": 1.27, "rev-vdW-DF2": 1.13, "RPBE": 0.65}], "agreement": {"margin": 0.03, "all methods but RPBE": {"on_each_member's_sign": {"agree": 2, "disagree": 0}, "on_each_pair's_order": {"agree": 1, "disagree": 0}}, "all methods": {"on_each_member's_sign": {"agree": 2, "disagree": 0}, "on_each_pair's_order": {"agree": 1, "disagree": 0}}, "HSE06-D3(BJ) against r²SCAN+rVV10": {"on_each_member's_sign": {"agree": 2, "disagree": 0}, "on_each_pair's_order": {"agree": 1, "disagree": 0}, "mean_difference": -0.03, "mean_absolute_difference_as_percent_of_the_mean_size": 1.5, "mean_absolute_difference_in_changes_between_members_as_percent_of_their_mean_size": 2.9}, "rev-vdW-DF2 against r²SCAN+rVV10": {"on_each_member's_sign": {"agree": 2, "disagree": 0}, "on_each_pair's_order": {"agree": 1, "disagree": 0}, "mean_difference": -0.205, "mean_absolute_difference_as_percent_of_the_mean_size": 10.2, "mean_absolute_difference_in_changes_between_members_as_percent_of_their_mean_size": 2.2}, "RPBE against r²SCAN+rVV10": {"on_each_member's_sign": {"agree": 2, "disagree": 0}, "on_each_pair's_order": {"agree": 1, "disagree": 0}, "mean_difference": -0.815, "mean_absolute_difference_as_percent_of_the_mean_size": 40.6, "mean_absolute_difference_in_changes_between_members_as_percent_of_their_mean_size": 21.2}}}, {"quantity": "the reaction energy, in eV", "methods_and_checks": ["Plane-wave PAW DFT on slabs in VASP 6.6.1, with no zero-point terms. A learned potential proposed the structures, r²SCAN+rVV10 converged them, and any other method is a single point on those. This sort of step hasn't been checked against measurements. Where 17 of our saddles' energies from the gas were set against experiments, mostly for small molecules on silicon and metals, r²SCAN+rVV10 was off by 0.38 eV on average (70% of their mean size), and too low in 16. On the same structures the error was 0.30 eV (55%) in rev-vdW-DF2, 0.28 eV (51%) in RPBE. These checks, and any counts of repeated searches, are from calculations in our DFT code, another code. On our DFT code's structures for 81 cases, VASP's barriers and energies differed from that code's by a mean 0.016 eV in r²SCAN+rVV10 (1.4% of their mean size), by 0.009 eV or less in HSE06-D3(BJ) and RPBE (under 1%), and by 0.031 eV in rev-vdW-DF2 (3%). In the 38 quickest of 64 cases that were repeated whole, r²SCAN+rVV10's values differed by a median 0.013 eV (1%). But three of those searches ended with another path or site, and had values up to fourfold, or 1.5 eV, apart. RPBE has no dispersion term, so can put a state that dispersion binds, as it does a large adsorbed molecule, far too high. The methods' agreement is therefore also counted without it."], "members": [{"member": "AlN(10-10), with one NH₂ on each top Al and one H on each top N", "note": "Its own record lists a doubt. Its step draws two distant sites together, and its energies may be far lower at a closer pair. Its largest rise ends at a product far above its lowest.", "r²SCAN+rVV10": 1.65, "HSE06-D3(BJ)": 1.63, "rev-vdW-DF2": 1.48, "RPBE": 0.86}, {"member": "β-Si₃N₄(0001) with 6.0 NH₂ and 6.0 NH per nm²", "note": "Its own record lists a doubt. Its largest rise ends at a product far above its lowest.", "r²SCAN+rVV10": 0.38, "HSE06-D3(BJ)": 0.31, "rev-vdW-DF2": 0.29, "RPBE": -0.4}], "agreement": {"margin": 0.03, "all methods but RPBE": {"on_each_member's_sign": {"agree": 2, "disagree": 0}, "on_each_pair's_order": {"agree": 1, "disagree": 0}}, "all methods": {"on_each_member's_sign": {"agree": 1, "disagree": 1}, "on_each_pair's_order": {"agree": 1, "disagree": 0}}, "HSE06-D3(BJ) against r²SCAN+rVV10": {"on_each_member's_sign": {"agree": 2, "disagree": 0}, "on_each_pair's_order": {"agree": 1, "disagree": 0}, "mean_difference": -0.045, "mean_absolute_difference_as_percent_of_the_mean_size": 4.4, "mean_absolute_difference_in_changes_between_members_as_percent_of_their_mean_size": 3.9}, "rev-vdW-DF2 against r²SCAN+rVV10": {"on_each_member's_sign": {"agree": 2, "disagree": 0}, "on_each_pair's_order": {"agree": 1, "disagree": 0}, "mean_difference": -0.13, "mean_absolute_difference_as_percent_of_the_mean_size": 12.8, "mean_absolute_difference_in_changes_between_members_as_percent_of_their_mean_size": 6.3}, "RPBE against r²SCAN+rVV10": {"on_each_member's_sign": {"agree": 1, "disagree": 1}, "on_each_pair's_order": {"agree": 1, "disagree": 0}, "mean_difference": -0.785, "mean_absolute_difference_as_percent_of_the_mean_size": 77.3, "mean_absolute_difference_in_changes_between_members_as_percent_of_their_mean_size": 0.8}}}]}